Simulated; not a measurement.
{"formula": "CrRh9Ir2", "space_group": "P4/mmm", "property": "electric field gradients and quadrupole couplings", "method": {"name": "r²SCAN", "program": "dft", "known_error": "In our tests on 74 crystals, none a known magnet or with a U, 83 quadrupole couplings lay typically 10% from the measured ones, but small ones can be far off, and in four salts with nearly degenerate d orbitals Fe's Mössbauer splittings were mostly 1.6 to 3 times too large."}, "notes": ["Spin–orbit coupling is left out, which can move the gradients at and beside Ir. In our tests it moved some heavy elements' by next to nothing, and Bi's in Bi₂Se₃ by over half.", "The gradients are those of the magnetic state, whose order, uneven filling of the orbitals or slight distortion can give a site a gradient or an asymmetry that the structure's symmetry forbids.", "The remaining notes are on the crystal's structure and ground state.", "r²SCAN puts the magnetic metals Cr, Fe and Co too low in energy beside many of their compounds, so one that has been made can seem unstable, most of all where that element is among its competing phases.", "r²SCAN can give a metal moments that are too large, or that the real one lacks, and can choose the wrong order."], "caution": "Some of these results are doubtful; see the notes after them.", "values": {"sites": null}, "structure": {"cell": {"a": 3.8, "c": 11.424}, "sites": [["Cr", "1a", 0, 0, 0], ["Rh", "1c", 0.5, 0.5, 0], ["Rh", "2e", 0, 0.5, 0.5], ["Rh", "2h", 0.5, 0.5, 0.3324], ["Rh", "4i", 0, 0.5, 0.1655], ["Ir", "2g", 0, 0, 0.3336]], "relaxed_in": "r²SCAN", "starting_structure": "a calculated one from the Alexandria database"}, "ground_state": {"method": "r²SCAN", "program": "dft", "energy_above_hull_meV_per_atom": 22, "magnetic_order": "ferromagnetic"}, "notes_on_the_results": {"notes": ["The gradients are for atoms at rest. Vzz is the tensor's principal value of largest size, in 10²¹ V/m², and η its asymmetry. C_Q is the size of eQVzz/h, for ¹⁹¹Ir, which has spin 3/2 and Q = +816 mb (Stone, IAEA, INDC(NDS)-0833, 2021). A site's number counts its element's sites in the structure's order. None is given as a value, since a gradient at Ir didn't settle.", "The gradient at Ir didn't settle, since its Vzz of about +0.29 changes by 0.38 on a coarser mesh of k-points.", "Vzz at other sites: Cr −0.35, Rh1 −2.88, Rh2 +0.90, Rh3 +0.85, Rh4 −0.60.", "At another element's site that isn't called unsure, a coarser mesh of k-points may change the gradient by up to a quarter, or by 0.04 × 10²¹ V/m² where it is small."]}, "run_times": {"this_property": ["r²SCAN single point with electric field gradients, 2 runs (12 atoms, spin-polarised, 800 eV cutoff): 60 s (486 k-points) and 3.0 min (1,152 k-points) on 16 vCPUs (AMD EPYC)."]}}